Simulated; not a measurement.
{"formula": "Zn2Ga3Sn", "space_group": "Cmcm", "property": "optical response and colour of a metal", "method": {"name": "r²SCAN", "program": "dft", "known_error": "In our tests on 21 metals, its reflectance near 633 nm missed the measured one by 4 percentage points in the median, but by 19 to 28 in copper, TiN and AuAl₂, and in an earlier test by 38 in VN."}, "notes": ["The spectrum is that of independent particles, without local fields or spin–orbit coupling. The free electrons' damping isn't calculated, but taken as 0.1 eV. The transitions between bands are smeared by 0.1 eV, and their lifetimes, which would smooth peaks and dips, are left out.", "A reflectance is a flat surface's at normal incidence, and the colour is that of its mirror reflection in daylight. They and ε are means over polarisations. The film is free-standing and has that mean ε, and the sunlight is AM1.5G. The sphere is far smaller than the wavelength, and a value for a range is a mean over photon energy.", "The lowest plasmon is taken as the first energy at which ε₁ rises through zero with an ε₂ under 2, or under 5 if that zero is sharp. The strongest peak of energy loss can lie far higher. Over 8 eV ε₁ often grazes zero, so the plasmon can be many eV wide, and another zero could have counted. Its energy hasn't been tested against measurement.", "The remaining notes are on the crystal's structure and ground state.", "r²SCAN puts grey tin, the reference for Sn, about 0.1 eV per atom too far below white tin, the metal (against the real difference in Mehl et al., arXiv:2010.07168). So a metal's formation energy can be about 0.1 eV too high for each Sn atom, as our fit to measured intermetallics also finds, with a wide scatter. That changes its energy above the hull only where elemental Sn is a competing phase."], "structure": {"cell": {"a": 9.251, "b": 8.968, "c": 5.35}, "sites": [["Zn", "8e", 0.2611, 0, 0], ["Ga", "4c", 0, 0.0233, 0.25], ["Ga", "8g", 0.15, 0.7426, 0.25], ["Sn", "4c", 0, 0.3405, 0.25]], "relaxed_in": "r²SCAN", "starting_structure": "a calculated one from the Alexandria database"}, "values": {"unscreened_plasma_energy_of_free_electrons_eV": 7.61, "least_unscreened_plasma_energy_over_polarisations_eV": 7.26, "polarisation_of_plasmon_and_onset": "along c", "lowest_plasmon_eV": 13.43, "interband_onset_eV": null, "reflectance_percent": {"450 nm": 87, "550 nm": 87, "633 nm": 88, "650 nm": 88}, "permittivity_at_633_nm": {"ε1": -48, "ε2": 24}, "interband_ε2": {"0.5 eV": 263, "0.75 eV": 173, "1 eV": 110, "1.25 eV": 75, "1.5 eV": 49, "2 eV": 22, "3 eV": 8.3, "5 eV": 1.7}, "plasmonic_quality_−ε1/ε2_at_633_nm": 2.0, "colour_CIELAB": {"L*": 95, "a*": 0, "b*": 0, "C*": 1}, "sunlight_absorbed_by_an_opaque_piece_percent": 12, "daylight_through_a_10_nm_film_percent": 10, "width_of_hyperbolic_range_eV": 0.0, "absorption_of_a_small_sphere_in_water_um2_per_um3": {"400 to 700 nm": 3.8, "700 to 1350 nm": 0.93}, "mean_interband_ε2_from_800_to_2500_nm": 123}, "ground_state": {"method": "r²SCAN", "program": "dft", "energy_above_hull_meV_per_atom": 126, "magnetic_order": "none"}, "notes_on_the_results": {"notes": ["The free electrons' plasma energy is 7.61 eV (7.5 along a, 7.3 along b and 8.1 along c). The plasmon is given for light polarised along c, where the crystal conducts best. With the transitions between bands, the lowest plasmon lies at 13.43 eV, where that polarisation's ε₁ rises through zero and ε₂, with the free electrons' part, is 0.28.", "For light polarised along c, the ε₂ of the transitions between bands is already over 1 at 0.3 eV, the lowest energy that is looked at, so no onset is given. A clear window, in which it stays under 1 just above the plasmon, is looked for only where the plasmon lies under 5 eV.", "At 633 nm, depending on the polarisation, it reflects 88% along a, 87% along b and 90% along c, a contrast of 3 points.", "The absorption of a small sphere of it in water has no strong, clear peak between 0.5 and 5 eV, but rises to 41 μm² per μm³ by 5 eV. The sphere's plasmon needs ε₁ near −3.5 and a small ε₂."]}, "run_times": {"this_property": ["r²SCAN single point with independent-particle optics (12 atoms, 288 k-points, 144-point k-mesh for the optics, 145 bands, k·p interpolation between the k-points): 2.2 min on 4 vCPUs (AMD EPYC)."]}}